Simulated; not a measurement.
{"material": "KNbO₃/KTa₀.₇₅Nb₀.₂₅O₃ on KNbO₃(001)", "family": "junctions of perovskite oxides", "design": {"substrate": "KNbO3", "face": "001", "first": "KNbO3", "second": "KTa0.75Nb0.25O3"}, "junction": "KNbO₃/KTa₀.₇₅Nb₀.₂₅O₃ on KNbO₃(001)", "structure": "perovskite", "substrate": "KNbO₃", "face": "(001)", "method": {"program": "dft", "version": "0.2.0 for most permittivities and relaxations of superlattices", "settings": "PAW at 520 eV. Each layer is relaxed in r²SCAN as a strained bulk crystal. Its band edges are those of a dielectric-dependent hybrid, which is PBE0 with its share of exact exchange set once to the inverse of the layer's electronic permittivity in r²SCAN. r²SCAN adds the shifts from a finer k-mesh and from spin–orbit coupling. The potentials at the atoms of an r²SCAN superlattice line up the two layers, whose middles are held while the interfaces relax, and the barriers are the mean of its two interfaces'."}, "check_against_measurements": {"summary": "The barrier for holes was compared with five measured junctions (Schafranek et al., 2011; Treske et al., 2015; Baniecki et al., 2017; Kim et al., 2019; Hoffmann et al., 2026), which are too few for a verdict. Two of the five are photoemission values that their authors think 0.3 and 0.4 eV too small, and two more junctions were left out since laboratories disagree. Its mean error was 0.58 eV in a value, more than the measured values' mean size of 0.34 eV, and 0.43 eV in a change between two junctions, which beats predicting no change (0.73 eV) only through one of the five. Two barriers calculated as 1.1 eV were measured as 0.16 and 0.30 eV, and one calculated as −0.54 eV as 0.15 eV. HSE06, which hadn't been chosen beforehand, did better on the same five, with 0.37 eV in a value and 0.16 eV in a change. The barrier for electrons did worse than predicting no change, with a mean error of 1.2 eV on six junctions, whose values were derived from valence offsets and gaps, or from tunnelling fits that their authors call underestimates (Kim et al., 2017 and 2019; Cho et al., 2021). Alloys and the gaps are unchecked.", "properties": {"barrier for holes": {"bar": "missed, with too few cases, an error in a change of 0.43 eV, against a bar of 0.35 and 0.73 for predicting no change, and an error in a value of 0.58 eV, against a bar of 0.17", "least_change_taken_as_resolved": "0.75 eV"}}, "failed": {"barrier for electrons": "an error in a change of 0.83 eV, against a bar of 0.13 and 0.27 for predicting no change"}}, "warnings": "An alloy is one small ordered cell, the interfaces are undoped, and the atoms don't vibrate. Whether a layer could be grown, or would relax its strain, separate or take another structure, is untested. Each bulk layer keeps a centre of inversion, so a ferroelectric is calculated unpolarised. The superlattice's free planes can polarise. In five junctions with a titanate, barring their moves in the plane changed the r²SCAN line-up by up to 0.05 eV. Relaxed in the DFT code's r²SCAN, eleven alloys' lattice constants lay from 0.1% below to 0.8% above the interpolated ones, so an alloy's strains can be out by that much. Two B cations in equal amounts are in rock-salt order, whose gap may be far from a random alloy's. The layers share an AO plane at one interface and a BO₂ plane at the other, and the barriers are the mean of the two. Those planes leave no charge even where the cations' valences differ, so any electron gas is left out.", "definitions": "The barrier for electrons is the second layer's conduction edge less the first's, and that for holes is the first's valence edge less the second's. Of the four methods, the last is the result, and the only one that the check against measurements speaks of. The substrate only sets the lattice in the plane. Strain is positive under tension, against a lattice that in an alloy is interpolated linearly between calculated ones.", "barriers_from_the_first_layer_into_the_second_eV": {"r²SCAN": {"electrons": 0.314, "holes": 0.027}, "HSE06": {"electrons": 0.359, "holes": 0.024}, "dielectric-dependent hybrid": {"electrons": 0.407, "holes": 0.15}, "that hybrid with spin–orbit coupling": {"electrons": 0.397, "holes": 0.155}}, "calculated_alignment": "straddling (type I)", "layers": [{"material": "KNbO₃", "is_an_ordered_model_of_an_alloy": false, "strains_along_the_cell_vectors_in_the_plane_percent": [0.0, 0.0], "principal_strains_in_the_plane_percent": [0.0, 0.0], "strain_along_the_growth_percent": 0.0, "mean_bonds_A": {"Nb–O": 1.998}, "mean_B_O_B_angles_degrees": {"in the plane": 180.0, "across the plane": 180.0}, "electronic_permittivity_r2scan": 5.73, "share_of_exact_exchange": 0.174, "orbitals_of_the_edges_r2scan": {"valence": {"O 2p": 1.0}, "conduction": {"Nb 4d": 1.0}}, "gap_eV": {"r²SCAN": 1.947, "HSE06": 2.828, "dielectric-dependent hybrid": 2.934, "that hybrid with spin–orbit coupling": 2.889}, "structure_before_relaxing_A": {"symbols": ["O", "O", "O", "O", "O", "O", "O", "O", "O", "O", "O", "O", "Nb", "Nb", "Nb", "Nb", "K", "K", "K", "K"], "cell": [[5.652, 0.0, 0.0], [0.0, 5.652, 0.0], [0.0, 0.0, 7.992]], "positions": [[1.2717, 1.5543, -0.199828], [4.0977, 1.2717, 0.199828], [1.5543, 4.3803, -0.199828], [4.3803, 4.0977, 0.199828], [0.28256, 0.0, 1.998], [2.54344, 2.826, 1.998], [1.2717, 1.5543, 4.195828], [4.0977, 1.2717, 3.796172], [1.5543, 4.3803, 4.195828], [4.3803, 4.0977, 3.796172], [-0.28256, 0.0, 5.994], [3.10856, 2.826, 5.994], [0.0, 0.0, 0.0], [2.826, 2.826, 0.0], [0.0, 0.0, 3.996], [2.826, 2.826, 3.996], [2.826, 0.0, 1.998], [0.0, 2.826, 1.998], [2.826, 0.0, 5.994], [0.0, 2.826, 5.994]]}, "structure_after_relaxing_A": {"symbols": ["O", "O", "O", "O", "O", "O", "O", "O", "O", "O", "O", "O", "Nb", "Nb", "Nb", "Nb", "K", "K", "K", "K"], "cell": [[5.652, 0.0, 0.0], [0.0, 5.652, 0.0], [0.0, 0.0, 7.992261]], "positions": [[1.413109, 1.412932, 7.992041], [4.239109, 1.413068, 0.00022], [1.412891, 4.238932, 7.992041], [4.238891, 4.239068, 0.00022], [-0.000508, -0.000347, 1.998065], [2.826508, 2.825653, 1.998065], [1.413109, 1.412932, 3.99635], [4.239109, 1.413068, 3.99591], [1.412891, 4.238932, 3.99635], [4.238891, 4.239068, 3.99591], [5.652508, 0.000347, 5.994196], [2.825492, 2.826347, 5.994196], [0.0, -0.0, 0.0], [2.826, 2.826, 0.0], [0.0, -0.0, 3.99613], [2.826, 2.826, 3.99613], [2.825328, -0.000307, 1.998065], [0.000672, 2.825693, 1.998065], [2.826672, 0.000307, 5.994196], [-0.000672, 2.826307, 5.994196]]}}, {"material": "KTa₀.₇₅Nb₀.₂₅O₃", "is_an_ordered_model_of_an_alloy": true, "strains_along_the_cell_vectors_in_the_plane_percent": [0.12, 0.12], "principal_strains_in_the_plane_percent": [0.12, 0.12], "strain_along_the_growth_percent": -0.04, "mean_bonds_A": {"Ta–O": 1.997, "Nb–O": 1.999}, "mean_B_O_B_angles_degrees": {"in the plane": 180.0, "across the plane": 180.0}, "electronic_permittivity_r2scan": 5.11, "share_of_exact_exchange": 0.196, "orbitals_of_the_edges_r2scan": {"valence": {"O 2p": 1.0}, "conduction": {"Ta 5d": 0.439, "Nb 4d": 0.556}}, "gap_eV": {"r²SCAN": 2.288, "HSE06": 3.211, "dielectric-dependent hybrid": 3.491, "that hybrid with spin–orbit coupling": 3.441}, "structure_before_relaxing_A": {"symbols": ["O", "O", "O", "O", "O", "O", "O", "O", "O", "O", "O", "O", "Ta", "Ta", "Ta", "Nb", "K", "K", "K", "K"], "cell": [[5.652, 0.0, 0.0], [0.0, 5.652, 0.0], [0.0, 0.0, 7.977066]], "positions": [[1.2717, 1.5543, -0.199433], [4.0977, 1.2717, 0.199433], [1.5543, 4.3803, -0.199433], [4.3803, 4.0977, 0.199433], [0.282592, 0.0, 1.994267], [2.543408, 2.826, 1.994267], [1.2717, 1.5543, 4.187966], [4.0977, 1.2717, 3.789101], [1.5543, 4.3803, 4.187966], [4.3803, 4.0977, 3.789101], [-0.282592, 0.0, 5.9828], [3.108592, 2.826, 5.9828], [0.0, 0.0, 0.0], [2.826, 2.826, 0.0], [0.0, 0.0, 3.988533], [2.826, 2.826, 3.988533], [2.826, 0.0, 1.994267], [0.0, 2.826, 1.994267], [2.826, 0.0, 5.9828], [0.0, 2.826, 5.9828]]}, "structure_after_relaxing_A": {"symbols": ["O", "O", "O", "O", "O", "O", "O", "O", "O", "O", "O", "O", "Ta", "Ta", "Ta", "Nb", "K", "K", "K", "K"], "cell": [[5.652, 0.0, 0.0], [0.0, 5.652, 0.0], [-7.6e-05, -0.000234, 7.979513]], "positions": [[1.412913, 1.412768, 7.979409], [4.239025, 1.412925, 7.8e-05], [1.412899, 4.238841, 7.979436], [4.239011, 4.238999, 0.000105], [7e-05, 4.7e-05, 1.994731], [2.825909, 2.826046, 1.993533], [1.411789, 1.411646, 3.989838], [4.240262, 1.41166, 3.98965], [1.411662, 4.240106, 3.989863], [4.240135, 4.24012, 3.989675], [5.651854, -0.00028, 5.984783], [2.826015, 2.82572, 5.98598], [0.0, 0.0, -0.0], [2.826, 2.826, -0.0], [-3.8e-05, -0.000117, 3.989757], [2.825962, 2.825883, 3.989757], [2.825954, -1e-06, 1.998343], [1.4e-05, 2.826, 1.998313], [2.82597, -0.000233, 5.98117], [-9e-05, 2.825767, 5.9812]]}}], "superlattice": {"thicknesses_A": {"KNbO₃": 22.0, "KTa₀.₇₅Nb₀.₂₅O₃": 25.9}, "atoms_held": [1, 3, 6, 8, 11, 14, 17, 20, 23, 26, 29, 31, 34, 36, 39, 42, 45, 48, 51, 53, 56, 59, 63, 66, 70, 73, 76, 79, 82, 85, 89, 92, 95, 98, 102, 105, 108, 111, 115, 118], "structure_before_relaxing_A": {"symbols": ["O", "O", "O", "O", "O", "O", "O", "O", "O", "O", "O", "O", "O", "O", "O", "O", "O", "O", "O", "O", "O", "O", "O", "O", "O", "O", "O", "O", "O", "O", "O", "O", "O", "Nb", "Nb", "Nb", "Nb", "Nb", "Nb", "Nb", "Nb", "Nb", "Nb", "Nb", "K", "K", "K", "K", "K", "K", "K", "K", "K", "K", "K", "O", "O", "O", "O", "O", "O", "O", "O", "O", "O", "O", "O", "O", "O", "O", "O", "O", "O", "O", "O", "O", "O", "O", "O", "O", "O", "O", "O", "O", "O", "O", "O", "O", "O", "O", "O", "O", "O", "O", "Ta", "Ta", "Ta", "Ta", "Ta", "Ta", "Ta", "Ta", "Ta", "Ta", "Nb", "Nb", "Nb", "K", "K", "K", "K", "K", "K", "K", "K", "K", "K", "K", "K", "K"], "cell": [[5.652, 0.0, 0.0], [0.0, 5.652, 0.0], [-0.000247, -0.00076, 47.912135]], "positions": [[1.412862, 1.412172, 47.911915], [1.413109, 1.412932, 7.992041], [1.413109, 1.412932, 15.984302], [4.239109, 1.413068, 7.992481], [4.239109, 1.413068, 15.984742], [1.412644, 4.238172, 47.911915], [1.412891, 4.238932, 7.992041], [1.412891, 4.238932, 15.984302], [4.238891, 4.239068, 7.992481], [4.238891, 4.239068, 15.984742], [5.651492, 5.651653, 1.998065], [5.651492, 5.651653, 9.990326], [5.651492, 5.651653, 17.982587], [2.826508, 2.825653, 1.998065], [2.826508, 2.825653, 9.990326], [2.826508, 2.825653, 17.982587], [1.413109, 1.412932, 3.99635], [1.413109, 1.412932, 11.988611], [1.413109, 1.412932, 19.980872], [4.239109, 1.413068, 3.99591], [4.239109, 1.413068, 11.988171], [4.239109, 1.413068, 19.980432], [1.412891, 4.238932, 3.99635], [1.412891, 4.238932, 11.988611], [1.412891, 4.238932, 19.980872], [4.238891, 4.239068, 3.99591], [4.238891, 4.239068, 11.988171], [4.238891, 4.239068, 19.980432], [0.000508, 0.000347, 5.994196], [0.000508, 0.000347, 13.986457], [2.825492, 2.826347, 5.994196], [2.825492, 2.826347, 13.986457], [2.825492, 2.826347, 21.978718], [-0.0, -0.0, 0.0], [-0.0, -0.0, 7.992261], [-0.0, -0.0, 15.984522], [2.826, 2.826, 7.992261], [2.826, 2.826, 15.984522], [-0.0, -0.0, 3.99613], [-0.0, -0.0, 11.988391], [-0.0, -0.0, 19.980652], [2.826, 2.826, 3.99613], [2.826, 2.826, 11.988391], [2.826, 2.826, 19.980652], [2.825328, 5.651693, 1.998065], [2.825328, 5.651693, 9.990326], [2.825328, 5.651693, 17.982587], [0.000672, 2.825693, 1.998065], [0.000672, 2.825693, 9.990326], [0.000672, 2.825693, 17.982587], [2.826672, 0.000307, 5.994196], [2.826672, 0.000307, 13.986457], [5.651328, 2.826307, 5.994196], [5.651328, 2.826307, 13.986457], [5.651328, 2.826307, 21.978718], [1.41297, 1.412943, 23.973492], [1.412894, 1.412709, 31.953005], [1.412818, 1.412475, 39.932518], [4.239006, 1.412866, 23.973674], [4.23893, 1.412632, 31.953187], [4.238854, 1.412398, 39.9327], [4.239025, 1.412925, 7.8e-05], [1.412956, 4.239016, 23.973519], [1.41288, 4.238782, 31.953032], [1.412804, 4.238548, 39.932545], [4.238992, 4.23894, 23.973701], [4.238916, 4.238706, 31.953214], [4.23884, 4.238472, 39.932727], [4.239011, 4.238999, 0.000105], [5.1e-05, -1.2e-05, 25.968327], [-2.5e-05, -0.000246, 33.94784], [-0.000101, -0.00048, 41.927353], [2.82589, 2.825987, 25.967129], [2.825814, 2.825753, 33.946642], [2.825738, 2.825519, 41.926155], [1.41177, 1.411587, 27.963434], [1.411694, 1.411353, 35.942947], [1.411618, 1.411119, 43.92246], [4.240243, 1.411601, 27.963246], [4.240167, 1.411367, 35.942759], [4.240091, 1.411133, 43.922272], [1.411643, 4.240047, 27.963459], [1.411567, 4.239813, 35.942972], [1.411491, 4.239579, 43.922485], [4.240116, 4.240061, 27.963271], [4.24004, 4.239827, 35.942784], [4.239964, 4.239593, 43.922297], [-8.9e-05, -0.000105, 21.978866], [5.651835, -0.000339, 29.958379], [5.651759, -0.000573, 37.937892], [5.651683, 5.651193, 45.917405], [2.825996, 2.825661, 29.959576], [2.82592, 2.825427, 37.939089], [2.825844, 2.825193, 45.918602], [-1.9e-05, -5.9e-05, 23.973596], [-9.5e-05, -0.000293, 31.953109], [-0.000171, -0.000527, 39.932622], [2.825981, 2.825941, 23.973596], [2.825905, 2.825707, 31.953109], [2.825829, 2.825473, 39.932622], [2.826, 2.826, -0.0], [-5.7e-05, -0.000176, 27.963353], [-0.000133, -0.00041, 35.942866], [-0.000209, -0.000644, 43.922379], [2.825943, 2.825824, 27.963353], [2.825867, 2.82559, 35.942866], [2.825791, 2.825356, 43.922379], [2.825935, -6e-05, 25.971939], [2.825859, -0.000294, 33.951452], [2.825783, -0.000528, 41.930965], [-5e-06, 2.825941, 25.971909], [-8.1e-05, 2.825707, 33.951422], [-0.000157, 2.825473, 41.930935], [2.826027, -5.8e-05, 21.975253], [2.825951, -0.000292, 29.954766], [2.825875, -0.000526, 37.934279], [2.825799, 5.65124, 45.913792], [-0.000109, 2.825708, 29.954796], [-0.000185, 2.825474, 37.934309], [5.651739, 2.82524, 45.913822]]}, "structure_after_relaxing_A": {"symbols": ["O", "O", "O", "O", "O", "O", "O", "O", "O", "O", "O", "O", "O", "O", "O", "O", "O", "O", "O", "O", "O", "O", "O", "O", "O", "O", "O", "O", "O", "O", "O", "O", "O", "Nb", "Nb", "Nb", "Nb", "Nb", "Nb", "Nb", "Nb", "Nb", "Nb", "Nb", "K", "K", "K", "K", "K", "K", "K", "K", "K", "K", "K", "O", "O", "O", "O", "O", "O", "O", "O", "O", "O", "O", "O", "O", "O", "O", "O", "O", "O", "O", "O", "O", "O", "O", "O", "O", "O", "O", "O", "O", "O", "O", "O", "O", "O", "O", "O", "O", "O", "O", "Ta", "Ta", "Ta", "Ta", "Ta", "Ta", "Ta", "Ta", "Ta", "Ta", "Nb", "Nb", "Nb", "K", "K", "K", "K", "K", "K", "K", "K", "K", "K", "K", "K", "K"], "cell": [[5.652, 0.0, 0.0], [0.0, 5.652, 0.0], [-0.000247, -0.00076, 47.912135]], "positions": [[1.413917, 1.413153, 47.913799], [1.413109, 1.412932, 7.992041], [1.413111, 1.412913, 15.984693], [4.239109, 1.413068, 7.992481], [4.239129, 1.413062, 15.98407], [1.413699, 4.23719, 47.913799], [1.412891, 4.238932, 7.992041], [1.412893, 4.238951, 15.984693], [4.238891, 4.239068, 7.992481], [4.238911, 4.239074, 15.98407], [5.652344, 5.651653, 1.997822], [5.651492, 5.651653, 9.990326], [5.652023, 5.651653, 17.983427], [2.825747, 2.825653, 1.997287], [2.826508, 2.825653, 9.990326], [2.825809, 2.825653, 17.982855], [1.413098, 1.41293, 3.997178], [1.413109, 1.412932, 11.988611], [1.413104, 1.412774, 19.979248], [4.239089, 1.413073, 3.99732], [4.239109, 1.413068, 11.988171], [4.239034, 1.412968, 19.979524], [1.41288, 4.238934, 3.997178], [1.412891, 4.238932, 11.988611], [1.412886, 4.23909, 19.979248], [4.238871, 4.239063, 3.99732], [4.238891, 4.239068, 11.988171], [4.238816, 4.239168, 19.979524], [-0.000425, 0.000347, 5.994421], [0.000508, 0.000347, 13.986457], [2.82633, 2.826347, 5.993737], [2.825492, 2.826347, 13.986457], [2.826234, 2.826347, 21.97878], [-1.4e-05, -0.0, 0.000151], [0.0, 0.0, 7.992261], [3.3e-05, -0.0, 15.984743], [2.826, 2.826, 7.992261], [2.825975, 2.826, 15.984492], [-2.3e-05, -0.0, 3.996134], [0.0, 0.0, 11.988391], [-9.6e-05, -0.0, 19.981677], [2.825981, 2.826, 3.995506], [2.826, 2.826, 11.988391], [2.82598, 2.826, 19.980706], [2.826044, 5.651693, 2.00185], [2.825328, 5.651693, 9.990326], [2.825977, 5.651693, 17.981839], [4.6e-05, 2.825693, 2.00189], [0.000672, 2.825693, 9.990326], [-2.7e-05, 2.825693, 17.981865], [2.826012, 0.000307, 5.994651], [2.826672, 0.000307, 13.986457], [5.651951, 2.826307, 5.99465], [5.651328, 2.826307, 13.986457], [5.651974, 2.826307, 21.972331], [1.412841, 1.413034, 23.972953], [1.412894, 1.412709, 31.953005], [1.412873, 1.412518, 39.932891], [4.239048, 1.41298, 23.972975], [4.23893, 1.412632, 31.953187], [4.238876, 1.412439, 39.932852], [4.238131, 1.413949, 0.001584], [1.412827, 4.238925, 23.97298], [1.41288, 4.238782, 31.953032], [1.412859, 4.238505, 39.932918], [4.239034, 4.238826, 23.973002], [4.238916, 4.238706, 31.953214], [4.238862, 4.238431, 39.932879], [4.238117, 4.237975, 0.001611], [5e-05, -1.2e-05, 25.969526], [-2.5e-05, -0.000246, 33.94784], [-0.000126, -0.00048, 41.926197], [2.825867, 2.825987, 25.966464], [2.825814, 2.825753, 33.946642], [2.825953, 2.825519, 41.927026], [1.411897, 1.411654, 27.9633], [1.411694, 1.411353, 35.942947], [1.411841, 1.411233, 43.923467], [4.240201, 1.411675, 27.963205], [4.240167, 1.411367, 35.942759], [4.240088, 1.411229, 43.923504], [1.41177, 4.23998, 27.963325], [1.411567, 4.239813, 35.942972], [1.411714, 4.239465, 43.923492], [4.240074, 4.239987, 27.96323], [4.24004, 4.239827, 35.942784], [4.239961, 4.239497, 43.923529], [-8.1e-05, -0.000105, 21.980831], [5.651796, -0.000339, 29.958634], [5.651759, -0.000573, 37.937892], [5.651836, 5.651193, 45.914653], [2.826028, 2.825661, 29.95937], [2.82592, 2.825427, 37.939089], [2.825911, 2.825193, 45.920249], [-3.3e-05, -5.9e-05, 23.97485], [-9.5e-05, -0.000293, 31.953109], [-0.000133, -0.000527, 39.932091], [2.8259, 2.825941, 23.972482], [2.825905, 2.825707, 31.953109], [2.825866, 2.825473, 39.932899], [2.826123, 2.826, 0.002232], [-1.9e-05, -0.000176, 27.963825], [-0.000133, -0.00041, 35.942866], [-8.9e-05, -0.000644, 43.92055], [2.825983, 2.825824, 27.962888], [2.825867, 2.82559, 35.942866], [2.825912, 2.825356, 43.923409], [2.825978, -6e-05, 25.971319], [2.825859, -0.000294, 33.951452], [2.825893, -0.000528, 41.931467], [-4e-05, 2.825941, 25.971339], [-8.1e-05, 2.825707, 33.951422], [-9.9e-05, 2.825473, 41.931455], [2.825909, -5.8e-05, 21.971036], [2.825924, -0.000292, 29.954698], [2.825875, -0.000526, 37.934279], [2.825824, 5.65124, 45.917924], [-8.6e-05, 2.825708, 29.9547], [-0.000185, 2.825474, 37.934309], [5.651875, 2.82524, 45.917897]]}}, "run_times": ["r²SCAN relaxation of a strained layer in the DFT code, 4 runs (20 atoms): 16 to 57 s each on 16 vCPUs (AMD EPYC, Intel Xeon).", "r²SCAN bands and permittivity of a strained layer in the DFT code, 2 runs (20 atoms): 78 to 141 s each on 16 vCPUs (Intel Xeon).", "r²SCAN, HSE06, dielectric-dependent hybrid and spin–orbit levels of a strained layer in the DFT code, 2 runs (20 atoms): 92 to 207 s each on 16 vCPUs (AMD EPYC, Intel Xeon).", "r²SCAN relaxation of the superlattice (120 atoms): 179 s on 16 vCPUs (Intel Xeon)."]}